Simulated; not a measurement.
{"formula": "LiBiMgBr6", "space_group": "P-31c", "property": "Bader charges", "method": {"name": "r²SCAN+rVV10, with Bader's analysis of the density", "program": "our DFT code", "known_error": "In our tests on over 100 crystals, our DFT code's and VASP's mean charges of an element differed by 0.01 e in the median, and by about 0.3 e at most, in perchlorates, where our DFT code's match a calculation with all the electrons."}, "notes": ["A Bader charge is not an oxidation state: in a salt it's usually smaller, and in an alloy it also counts how the atoms share the space.", "Our own script averages the atoms' charges, and gives any maximum of the density on a bond between two like atoms of a non-metal or metalloid to those atoms.", "The values leave out spin–orbit coupling.", "The remaining notes are on the crystal's structure and ground state.", "Without spin–orbit coupling, the gap in r²SCAN+rVV10 of a compound of Pb, Bi or Po can be far wider than the real one, as it is in PbTe and Bi₂Te₃.", "With spin–orbit coupling a gap in r²SCAN+rVV10 is usually too narrow, so it needn't be nearer the real one than the gap without."], "values": {"mean_charges_e": {"Li": 0.92, "Bi": 1.54, "Mg": 1.71, "Br": -0.7}, "mean_basin_volumes_Å3": {"Li": 4.2, "Bi": 21.8, "Mg": 5.9, "Br": 37.1}}, "structure": {"cell": {"a": 6.893, "c": 12.383}, "sites": [["Li", "2b", 0, 0, 0], ["Bi", "2c", "1/3", "2/3", 0.25], ["Mg", "2d", "2/3", "1/3", 0.25], ["Br", "12i", 0.0219, 0.3494, 0.6234]], "relaxed_in": "r²SCAN+rVV10", "starting_structure": "a calculated one from the Alexandria database"}, "ground_state": {"method": "r²SCAN+rVV10", "program": "our DFT code", "energy_above_hull_meV_per_atom": 24, "magnetic_order": "none"}, "run_times": {"this_property": ["Our DFT code, r²SCAN+rVV10 single point with Bader charges (18 atoms, 75 k-points): 59 s on 4 vCPUs (Intel Xeon)."]}}